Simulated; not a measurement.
{"formula": "C12H14BrCuN2", "space_group": "P-1", "property": "refractive index and optical absorption", "method": {"name": "r²SCAN+rVV10 by independent particles, moved to HSE06's gap, without excitons, local fields, phonons or spin–orbit coupling", "program": "dft", "known_error": "In our tests on three crystals of molecules or rare-gas atoms the refractive index was 6 to 9% too high, partly because their relaxed cells are denser than the measured ones."}, "notes": ["Local fields, which are strong in a molecule or a molecular ion, would lower the index most along its bonds, and can halve the birefringence.", "The onsets rest on HSE06's gap, which is too narrow in such crystals, and leave out excitons, which lower a real edge and so take back much of that error, or reverse it. In our two tests, that gap lay 0.3 and 0.4 eV above the measured edge of absorption.", "Coordinates of k are in the reciprocal axes of the conventional cell.", "The remaining notes are on the crystal's structure and ground state.", "r²SCAN binds monovalent Cu in halides too weakly against divalent Cu and the metal, by 0.3 to 0.5 eV for each Cu atom in our tests against measurement. So it makes the real CuCl, CuBr and CuI unstable, and halides with less Cu too stable.", "r²SCAN+rVV10 puts Cu's and Ag's filled d levels too high, so such a compound's gap is typically 0.6 to 1.1 eV too narrow, and can close."], "values": {"refractive_index_at_long_wavelengths": 1.81, "electronic_permittivity": 3.28, "refractive_index_at_589_nm": 1.87, "refractive_index_at_589_nm_by_polarisation": {"at 31° from a": 1.65, "at 41° from b": 1.91, "at 37° from c": 2.02}, "birefringence_at_long_wavelengths": 0.328, "birefringence_at_589_nm": 0.368, "abbe_number": 16, "onset_of_direct_absorption_at_1_per_μm_eV": 2.96, "onset_above_band_gap_eV": 0.01, "onset_of_direct_absorption_at_10_per_μm_eV": 4.12, "direct_absorption_at_589_nm_per_μm": 0, "efficiency_of_an_ideal_solar_cell_0.5_μm_thick_by_direct_absorption_percent": 4.3}, "structure": {"cell": {"a": 7.612, "b": 8.824, "c": 9.738, "alpha": 95.81, "beta": 104.34, "gamma": 109.67}, "sites": [["N", "2i", 0.0542, 0.3434, 0.1877], ["N", "2i", 0.314, 0.5804, 0.9599], ["H", "2i", -0.0015, 0.1635, 0.0119], ["H", "2i", 0.0912, 0.5032, 0.3707], ["H", "2i", 0.0663, 0.7174, 0.5063], ["H", "2i", 0.1534, 0.0688, 0.8789], ["H", "2i", 0.1573, 0.1418, 0.6183], ["H", "2i", 0.2114, 0.3425, 0.8448], ["H", "2i", 0.211, 0.0035, 0.5044], ["H", "2i", 0.3787, 0.1092, 0.6756], ["H", "2i", 0.3621, 0.4158, 0.6514], ["H", "2i", 0.4036, 0.3649, 0.4334], ["H", "2i", 0.3131, 0.1559, 0.3423], ["H", "2i", 0.4114, 0.0799, 0.1305], ["H", "2i", 0.4479, 0.7524, 0.538], ["H", "2i", 0.4326, 0.8246, 0.0592], ["Cu", "2i", 0.1721, 0.5178, 0.0965], ["C", "2i", -0.0139, 0.1848, 0.12], ["C", "2i", 0.0346, 0.3741, 0.32], ["C", "2i", 0.0528, 0.7486, 0.613], ["C", "2i", 0.1015, 0.9438, 0.8192], ["C", "2i", 0.1245, 0.9128, 0.6827], ["C", "2i", 0.2226, 0.0489, 0.6159], ["C", "2i", 0.2981, 0.469, 0.8478], ["C", "2i", 0.3805, 0.5116, 0.7389], ["C", "2i", 0.4212, 0.7388, 0.9663], ["C", "2i", 0.4408, 0.2704, 0.3802], ["C", "2i", 0.4833, 0.6762, 0.7411], ["C", "2i", 0.4934, 0.2095, 0.1391], ["Br", "2i", 0.2099, 0.7805, 0.252]], "relaxed_in": "r²SCAN+rVV10", "starting_structure": "a measured one from the Crystallography Open Database"}, "ground_state": {"method": "r²SCAN+rVV10", "program": "dft", "energy_above_hull_meV_per_atom": 162, "magnetic_order": "none"}, "notes_on_the_results": {"notes": ["Every transition is moved up by 1.21 eV, which makes the least direct gap 2.95 eV, as in HSE06. That is also its band gap.", "The transition across r²SCAN+rVV10's least direct gap, at the zone-boundary point k = (0, 0.5, −0.5), is weak: its Kane energy 2|p|²/m is 0.04 eV, as a mean over polarisations. The first transition at that point whose mean Kane energy is 1 eV or more lies 2.99 eV higher.", "Some polarisation reaches 1 per μm at 2.95 eV, and at 3.54 eV all of them do, a spread of 0.59 eV. The first polarisation lies at 26° from a and the last at 22° from b, 67° apart. In between, the strongest absorption falls back to 0.57 per μm, at 3.26 eV.", "Up to 10 eV, the mean ε₂, smoothed by 0.1 eV, has peaks of 0.29 at 3.1 eV, 0.59 at 3.7 eV, 2.1 at 4.3 eV and 5.3 at 6.6 eV.", "Sunlight (AM1.5G) offers 2.1 mA/cm² above the band gap of 2.95 eV, of which a film 500 nm thick on a mirror, with no reflection at its front, absorbs 1.8. With only the radiative loss of a perfect absorber with that gap, a film's efficiency would be 4.3%.", "The remaining notes are on the crystal's structure and ground state.", "Its volume ends 8% smaller than in the measured structure from which it began. The calculation leaves out thermal and zero-point expansion."]}, "run_times": {"this_property": ["HSE06 single point with band energies (60 atoms, 18 k-points, bands at 6 k-points): 24 s on 32 vCPUs (AMD EPYC).", "r²SCAN+rVV10 single point with independent-particle optics (60 atoms, 36 k-points, 241 bands, k·p interpolation between the k-points): 57 s on 16 vCPUs (Intel Xeon).", "r²SCAN+rVV10 single point with independent-particle optics (60 atoms, 36 k-points, 1 k-point for the optics, 78 empty bands): 26 s on 16 vCPUs (AMD EPYC).", "Together these used 35 vCPU-minutes."]}}